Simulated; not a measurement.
{"formula": "NbV2Mo2", "space_group": "R-3m", "property": "orbital make-up of the electronic states", "method": {"name": "r²SCAN, with Löwdin's projections of the states", "program": "our DFT code", "known_error": "In our tests on 61 crystals, our DFT code and VASP agreed within 0.05 eV on a centre and 1 point on a share nine times in ten, but another choice of orbitals often changes a share by 10 to 60% of itself, and typically moves a centre by 0.1 eV, or by 0.3 for an early metal's d and 0.7 for a metal's p."}, "notes": ["Our DFT code projects the states on free atoms' orbitals, made orthogonal by Löwdin's method, and our own script averages over energy, so counts and shares are approximate.", "A shell's centre is the mean energy of the middle 80% of its filled states, over all its element's atoms, and its marks are the means around their 10% and 90% points. Its count includes its share of the bonds, so a formally empty shell has one too.", "Energies are from the Fermi level, and states are counted down to −17 eV. A shell may have gaps between its marks, so its centre is a mean and needn't be a level. Weight in a distant band can pull a mark far out, and the centre too.", "Densities of states are of both spins, and are converged to about 5%, except beside narrow peaks and in dips. Those at the Fermi level are averaged over about 0.1 eV, so beside a steep edge they take in its tail.", "The rest of the states lies in shells that aren't named, such as most elements' outer s, or in no orbital, as between the atoms. Most metals' empty p shells aren't projected on, so their neighbours' counts and shares take in part of that weight."], "values": {"filled_shells": {"Nb 4d": {"electrons_per_atom": 4.3, "centre_eV": -2.27, "lower_mark_eV": -3.9, "upper_mark_eV": -0.6}, "V 3d": {"electrons_per_atom": 3.8, "centre_eV": -1.44, "lower_mark_eV": -3.3, "upper_mark_eV": -0.3}, "Mo 4d": {"electrons_per_atom": 5.4, "centre_eV": -2.17, "lower_mark_eV": -3.8, "upper_mark_eV": -0.6}}, "states_at_the_fermi_level_per_eV_per_atom": 0.76, "mean_states_per_eV_per_atom_in_ranges_from_the_fermi_level": {"−1.5 to 0 eV": 1.32, "−0.3 to 0 eV": 0.93, "0 to 0.3 eV": 0.67, "0 to 1.5 eV": 0.66}, "shares_at_the_fermi_level_percent": {"V 3d": 50, "Mo 4d": 17, "Nb 4d": 13, "the rest": 20}, "states_at_the_fermi_level_per_eV_per_atom_of_its_element": {"Nb 4d": 0.5, "V 3d": 0.95, "Mo 4d": 0.33}}, "structure": {"cell": {"a": 4.348, "c": 13.849}, "sites": [["Nb", "3a", 0, 0, 0], ["V", "6c", 0, 0, 0.2038], ["Mo", "6c", 0, 0, 0.4043]], "relaxed_in": "r²SCAN", "starting_structure": "a calculated one from the Alexandria database"}, "ground_state": {"method": "r²SCAN", "program": "our DFT code", "energy_above_hull_meV_per_atom": 32, "magnetic_order": "none"}, "notes_on_the_results": {"notes": ["Within 1.5 eV of the Fermi level the density of states, per eV and atom and averaged over about 0.1 eV, is highest (1.86) at −0.75 eV. It stays above half of that from −2.28 to −0.18 eV, which reaches beyond those 1.5 eV. Within 1.5 eV of the Fermi level it is lowest (0.50) at +0.40 eV."]}, "run_times": {"this_property": ["Our DFT code, r²SCAN single point with density of states (5 atoms, 10×10×10 k-mesh, 18×18×18 k-mesh for the density of states): 14 s on 16 vCPUs (AMD EPYC)."]}}